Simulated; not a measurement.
{"formula": "Y3Al5O12", "space_group": "Ia-3d", "property": "band gap under pressure", "method": {"name": "r²SCAN, from cells of slightly less and more volume with the shape and atoms relaxed, at 0 K", "program": "dft", "known_error": "In our tests of r²SCAN on nine mostly stiff crystals without moments, the gap's dE/d ln V was on average 1.0 eV from the measured one and its dE/dP 7 meV per GPa, though a soft crystal's error per GPa can be many times that."}, "notes": ["The remaining notes are on the crystal's structure and ground state.", "The gap in r²SCAN is typically 20 to 30% too narrow, by our tests."], "caution": "Some of these results are doubtful; see the notes after them.", "values": {"gap_slope_with_pressure_meV_per_GPa": 5.0, "gap_slope_with_log_volume_eV": -0.94, "least_direct_gap_slope_with_log_volume_eV": -0.94, "hydrostatic_bulk_modulus_GPa": 187}, "measured": ["The measured bulk modulus is 185 GPa, at room temperature, on a single crystal (quoted by Santonocito et al., Scientific Reports, 2024).", "Crystals usually soften as they warm, so a modulus that is measured at room temperature tends to lie below the true one at 0 K.", "Measured: bulk modulus 180 GPa.", "Measured: bulk modulus 185 GPa (single crystal, 295 K, from measured single-crystal elastic constants).", "Measured: bulk modulus 187 GPa (garnet, single crystal, from measured elastic constants, Brillouin scattering)."], "structure": {"cell": {"a": 12.01}, "sites": [["Y", "24c", 0.125, 0, 0.25], ["Al", "16a", 0, 0, 0], ["Al", "24d", 0.375, 0, 0.25], ["O", "96h", 0.0307, 0.0504, 0.6489]], "relaxed_in": "r²SCAN", "starting_structure": "a measured one from the Crystallography Open Database"}, "ground_state": {"method": "r²SCAN", "program": "dft", "energy_above_hull_meV_per_atom": 0, "band_gap_eV": 5.1, "magnetic_order": "none"}, "notes_on_the_results": {"notes": ["With 2% less and more volume (steps of 0.02 in ln V), and the shape and atoms relaxed, the pressure changes by +3.91 and −3.58 GPa, which is a bulk modulus of 187 GPa.", "The r²SCAN gap changes by +17 meV when squeezed and by −20 meV when stretched, so dE/d ln V is −0.94 eV and dE/dP is 5.0 meV per GPa.", "The gap stays direct, so the least direct gap has nearly the same slope.", "A slope of under 1 eV in the volume is within the method's error, so even its sign is unsure."]}, "run_times": {"this_property": ["r²SCAN relaxation in a fixed cell, 3 runs (80 atoms, 4×4×4 k-mesh): from 36 s (1 step) to 4.0 min (4 steps) on 16 vCPUs (Intel Xeon), summing to 5.7 min.", "r²SCAN single point with band energies, 6 runs (80 atoms, 3×3×3 k-mesh, bands at 16 k-points): 27 to 80 s each on 16 vCPUs (Intel Xeon), summing to 4.2 min.", "Together these used 2.6 vCPU-hours."]}}